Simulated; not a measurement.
{"material": "Pm-3m VIr₃(100) on I4/mcm W₂B(001)", "family": "joints between two conductors", "design": {"substrate": "W2B", "film": "VIr3", "fit": 1}, "method": "One abrupt interface between two stoichiometric slabs in vacuum, at 0 K, with the film strained to the substrate. Indices are on the axes of each space group's standard setting. Each crystal was relaxed beforehand in r²SCAN+rVV10 in VASP. The learned potential PET-MAD ranked its faces and endings, and with D3 chose the arrangement, and but for magnetic metals and some other magnets set the film's thinning and inner displacements and each slab's far face, which DFT holds as they are. r²SCAN+rVV10 in our DFT code (PAW, 480 eV, dipole correction) relaxed up to 6 Å on each side of the interface, and the same atoms of each slab alone, for up to three pairs of endings. The values are those of the pair with the highest work of separation less the cost of its two cuts, which is the potential's less what the bare slabs gain in DFT.", "check_against_measurements": {"summary": "The works were compared with published values for 30 pairs. The 6 pairs of solid elements, whose values rest on estimated surface energies, were 0.27 J/m² off (root mean square), but the 24 of a metal on a carbide, nitride or boride, mostly measured as liquid drops and then raised by 28% (the median by which the solid metals' calculated surface energies exceed their liquids' measured surface tensions), were 1.3 J/m² too high on average, and their differences hardly beat predicting none (1.15 against 1.26 J/m²). The work functions of 41 faces, nearly all of elements, were 0.31 eV off, and 0.11 eV too low on average. Works between other compounds, and the distance, are unchecked. About a fifth of the library was added after this comparison: most of its magnets, ordered alloys and semimetals, every crystal of over 24 atoms, and those with Pr, Nd or a noble gas.", "properties": {"work of separation": {"bar": "missed, with an error in a change of 1.18 J/m², against a bar of 0.45 and 1.44 for predicting no change", "least_change_taken_as_resolved": "1.45 J/m²"}, "contact potential": {"bar": "missed, with an error in a change of 0.41 eV, against a bar of 0.30 and 0.82 for predicting no change", "least_change_taken_as_resolved": "0.45 eV"}}}, "warnings": ["Nothing tests how far the two crystals would react in time, or whether this interface could be grown. Other faces, endings or oxygen contents can give very different values."], "substrate": {"formula": "W2B", "space_group": "I4/mcm", "lattice_lengths_A": [5.542, 5.542, 4.753], "face": "(001)", "cells_in_the_ending": 1, "outer_planes_before_relaxing": "W₄, B₂ at 1.2 Å, W₄ at 2.4 Å", "on_the_relaxed_bare_face": "each element's outermost atom lies at a depth of 0.0 Å for W and 0.8 Å for B", "bare_work_function_eV": 5.16}, "film": {"formula": "VIr3", "space_group": "Pm-3m", "lattice_lengths_A": [3.8, 3.8, 3.8], "face": "(100)", "cells_in_the_ending": 1, "outer_planes_before_relaxing": "Ir₂, VIr at 1.9 Å", "on_the_relaxed_bare_face": "each element's outermost atom lies at a depth of 0.0 Å for Ir and 1.6 Å for V", "note": "The lattice lengths are the unstrained crystal's, and the bare levels the strained film's.", "bare_work_function_eV": 5.22}, "fit": "2 cells of VIr₃(100) on 1 of W₂B(001), with [01-1] along [010], in 30.7 Å² and 62 atoms; the film is strained by +3.1% and +3.1% in the plane and −2.0% along its normal", "values": {"work_of_separation_J_per_m2": 6.99, "shortest_distance_across_A": 2.61, "contact_potential_eV": 0.06}, "standard_errors": {"work_of_separation_J_per_m2": 0.14, "contact_potential_eV": 0.04, "shortest_distance_across_A": 0.02}, "definitions": {"work_of_separation_J_per_m2": "The energy to part the interface into two relaxed slabs, with the film still strained.", "shortest_distance_across_A": "The shortest distance between an atom of the substrate and one of the film.", "contact_potential_eV": "The film's work function less the substrate's, on the bare faces that join.", "standard_errors": "Rough allowances for tied endings, a field in a slab, charge in r²SCAN's bands or a semimetal's gap on the k-mesh. They aren't statistical, and leave out the method's own error."}, "search": ["the learned potential PET-MAD, with D3's dispersion, relaxed 48 placings of 6 pairs of endings, and has a work of separation of 7.38 J/m² for this one", "W₂B ends, before relaxing and in one cell of its face, in W₄, B₂ at 1.2 Å, W₄ at 2.4 Å", "VIr₃ ends, before relaxing and in one cell of its face, in Ir₂, VIr at 1.9 Å"], "other_endings": ["in the same DFT with VIr₃ ending in VIr, Ir₂ at 1.9 Å, which ranks 0.23 J/m² behind: contact potential −0.01 eV and work of separation 6.70 J/m², with a bare work function of 5.14 eV for VIr₃ and Ir–W nearest across (its joined cell's furthest atom, of W, moved 0.12 Å)", "in the same DFT with W₂B ending in B, W₄ at 1.2 Å, B₂ at 2.4 Å (the cut goes through a plane of B₂, and leaves it partly filled, with B) and VIr₃ ending in VIr, Ir₂ at 1.9 Å, which ranks 0.55 J/m² behind: contact potential +0.02 eV and work of separation 6.43 J/m², with a bare work function of 5.12 eV for W₂B, a bare work function of 5.14 eV for VIr₃ and Ir–B nearest across (its joined cell's furthest atom, of B, moved 0.81 Å)", "another pair of endings ties with the first, in this ranking or in the potential's alone, so its values could have come first"], "bonding": "shortest distance across 2.61 Å (Ir–W, the film's atom first); contacts within 1.17 times their covalent radii and 0.7 Å of both atoms' shortest: Ir–W 52.1 per nm² at 2.61–3.30 Å", "structure": {"cell_A": [[5.542, 0.0, 0.0], [0.0, 5.542, 0.0], [0.0, 0.0, 38.4]], "symbols": "B B W W W W B B W W W W B B W W W W B B W W W W B B W W W W V Ir Ir Ir V Ir Ir Ir V Ir Ir Ir V Ir Ir Ir V Ir Ir Ir V Ir Ir Ir V Ir Ir Ir V Ir Ir Ir", "substrate_atoms": 30, "positions_from_the_learned_potential_A": [[2.77, 2.77, 6.58], [0.0, 0.0, 6.58], [1.82, 0.95, 7.3], [3.73, 4.59, 7.29], [4.59, 1.82, 7.3], [0.96, 3.72, 7.3], [0.0, 5.54, 8.5], [2.77, 2.77, 8.51], [4.59, 3.72, 9.65], [0.95, 1.82, 9.66], [1.82, 4.59, 9.66], [3.72, 0.95, 9.66], [2.77, 2.77, 10.88], [0.0, 5.54, 10.88], [1.84, 0.94, 12.03], [3.71, 4.61, 12.03], [4.6, 1.83, 12.03], [0.94, 3.71, 12.03], [0.0, 5.54, 13.2], [2.77, 2.77, 13.21], [4.61, 3.7, 14.4], [0.93, 1.84, 14.4], [1.84, 4.61, 14.4], [3.7, 0.93, 14.4], [2.77, 2.77, 15.54], [5.54, 5.54, 15.54], [1.74, 1.03, 16.77], [3.8, 4.51, 16.76], [4.52, 1.75, 16.77], [1.02, 3.79, 16.77], [4.16, 4.15, 31.68], [4.16, 1.37, 31.82], [5.54, 2.76, 30.02], [2.77, 2.76, 30.02], [4.16, 4.15, 28.02], [4.16, 1.38, 28.12], [5.54, 2.76, 26.25], [2.77, 2.76, 26.25], [4.16, 4.15, 24.39], [4.16, 1.38, 24.38], [5.54, 2.77, 22.53], [2.77, 2.76, 22.53], [4.19, 4.12, 20.65], [4.12, 1.33, 20.67], [0.0, 2.76, 18.96], [2.77, 2.76, 18.74], [1.39, 1.38, 31.68], [1.39, 4.14, 31.82], [2.77, 5.53, 30.02], [5.54, 5.53, 30.02], [1.39, 1.38, 28.02], [1.39, 4.15, 28.12], [2.77, 5.54, 26.25], [5.54, 5.53, 26.25], [1.38, 1.38, 24.39], [1.39, 4.15, 24.38], [2.77, 5.53, 22.57], [5.54, 5.54, 22.53], [1.36, 1.41, 20.66], [1.42, 4.19, 20.67], [2.77, 5.53, 18.91], [5.54, 5.53, 18.73]], "relaxed_positions_A": [[2.77, 2.77, 6.58], [0.0, 0.0, 6.58], [1.82, 0.95, 7.3], [3.73, 4.59, 7.29], [4.59, 1.82, 7.3], [0.96, 3.72, 7.3], [0.0, 5.54, 8.5], [2.77, 2.77, 8.51], [4.59, 3.72, 9.65], [0.95, 1.82, 9.66], [1.82, 4.59, 9.66], [3.72, 0.95, 9.66], [2.77, 2.77, 10.88], [0.0, 5.54, 10.88], [1.83, 0.94, 12.04], [3.71, 4.6, 12.04], [4.61, 1.83, 12.04], [0.94, 3.71, 12.04], [0.0, 5.54, 13.23], [2.77, 2.77, 13.23], [4.61, 3.7, 14.42], [0.94, 1.83, 14.42], [1.84, 4.6, 14.41], [3.71, 0.93, 14.41], [2.77, 2.77, 15.59], [5.54, 5.54, 15.59], [1.74, 1.03, 16.81], [3.8, 4.51, 16.81], [4.51, 1.73, 16.82], [1.04, 3.81, 16.82], [4.16, 4.16, 31.71], [4.16, 1.37, 31.85], [5.54, 2.76, 30.05], [2.77, 2.76, 30.05], [4.16, 4.15, 28.05], [4.16, 1.38, 28.15], [5.54, 2.77, 26.28], [2.77, 2.76, 26.28], [4.16, 4.15, 24.41], [4.16, 1.38, 24.41], [5.54, 2.77, 22.58], [2.77, 2.77, 22.59], [4.17, 4.14, 20.67], [4.14, 1.36, 20.72], [0.0, 2.77, 19.0], [2.77, 2.77, 18.81], [1.39, 1.39, 31.71], [1.39, 4.14, 31.85], [2.77, 5.53, 30.05], [5.54, 5.53, 30.05], [1.39, 1.38, 28.05], [1.39, 4.15, 28.15], [2.77, 5.54, 26.28], [5.54, 5.54, 26.28], [1.38, 1.38, 24.41], [1.39, 4.15, 24.41], [2.77, 5.54, 22.61], [5.54, 5.54, 22.59], [1.37, 1.4, 20.67], [1.41, 4.17, 20.72], [2.77, 5.54, 18.97], [5.54, 5.54, 18.81]], "largest_force_eV_per_A": 0.021}, "run_times": ["structure search with the learned potential PET-MAD and D3 (62 atoms): 224 s on 16 vCPUs (AMD EPYC).", "r²SCAN+rVV10 relaxation of a slab in our DFT code, 7 runs (30 to 62 atoms): 54 to 401 s each on 16 vCPUs (AMD EPYC, Intel Xeon).", "r²SCAN+rVV10 single point of a slab in our DFT code, 7 runs (30 to 62 atoms): 28 to 201 s each on 16 vCPUs (AMD EPYC, Intel Xeon)."]}